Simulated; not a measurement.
{"property": "capture of carriers at a defect's level", "host": "β-Ga₂O₃", "formula": "Ga2O3", "space_group": "C2/m", "defect": "Ge on a site of Ga next to an interstitial O", "symbol": "Ge_Ga–O_i", "level": "(+2/+1)", "lies_on": "site 1 of Ga's 2 kinds (4 O at a mean 1.84 Å in the crystal)", "method": "Every value is calculated by DFT, and not measured, in our plane-wave PAW DFT code. Each is under its method's name: the screened hybrid HSE06; DD-r²SCAN, which is r²SCAN with a share of 1/ε∞ = 0.265 of unscreened exact exchange; the middle-range hybrid HISS; or plain r²SCAN, whose gap is too narrow. The cell has 170 sites, on r²SCAN's lattice, with one mean-value k-point and smooth cutoffs centred on 510 eV (HSE06 and HISS) and 540 eV (DD-r²SCAN and r²SCAN). Each charge's start came from a search of many sites, shapes and spins in r²SCAN and HSE06, on an earlier build. HSE06 relaxed those starts. To find two states that a downhill path joins, one charge's structure is then given the other charge and relaxed. Each method relaxed both states at those spins, and followed each along the line through the minima, with closed shells kept unpolarised. Lower electronic states were searched for at both minima's structures, and not at the other points. The points take a looser SCF tolerance than the default, which moved a test's energy by under 0.2 meV. Where the carrier leaves its orbital on the defect, the difference of the two curves is extended as a straight line. Levels have Kumagai and Oba's correction (Phys. Rev. B 89, 195205), and count from that method's own band edges. The ions beyond the cell are added, as a second vibration that a point charge displaces, to the relaxation energies, Huang–Rhys factors, light, barriers and cross-sections. Cross-sections follow Alkauskas, Yan and Van de Walle (Phys. Rev. B 90, 075202), on each method's anharmonic curves. All take HSE06's electron–phonon coupling with the bands within 26 meV of the edge, uncorrected for the cell's charge, and a point charge's Sommerfeld factor at HSE06's harmonic mean mass. That analysis is by our own code. There is no spin–orbit coupling, dispersion term, vibrational entropy or narrowing of the gap by vibrations.", "lab_check": {"result": "This kind missed most of the marks that were set before it was compared with measurements. Only its levels passed. The figures are HSE06's, mostly for Si, Ge and GaN, and no gate oxide or silicon nitride was checked.", "levels": "Passed in HSE06 and DD-r²SCAN, and missed in the other two. 55 of 57 were found, and missed by 0.13 eV on average (10% of the gap), and by up to 0.67. DD-r²SCAN's missed by 0.13, HISS's by 0.18 and r²SCAN's by 0.28. Differences within a host missed by 0.14 eV, which is 90% of their mean size, though those over 0.2 eV had the right sign in 93% of pairs. The only three in oxides (Ga₂O₃ and ZnO) were all about 0.4 eV too shallow (34 to 71% of their depth). HSE06's gaps of GaN and AlN are 8% too narrow, and the other hybrids' 5 to 16% too wide. Oxides' gaps may be further off.", "relaxation_energies": "Missed. 20 were too large by 0.17 eV on average (53% of the measured mean), as an offset and not a factor, and the other hybrids' were larger still. In GaN about 0.07 eV of that comes from how the measured ones are defined. Changes within a host were good to 28%, and those over 0.1 eV had the right sign in 96% of pairs. Ten phonon energies were 37% too low, largely as they leave out the ions beyond the cell.", "light": "Missed. All 16 energies were too low, by 0.45 eV on average (17%; DD-r²SCAN's missed by 12% and HISS's by 11%) and by up to 1.3 in ZnO, though changes over 0.2 eV within a host all had the right sign. Ten widths in GaN were within 11% on average, but their order was unreliable.", "cross_sections": "Missed badly. 30 of 44 got a value. The 16 that release under three times their relaxation energy were off by a median factor of 10, and by up to 10⁵. The other 14 were off by a median factor of about 6,000, and by up to 10¹⁰ or more, nearly all too low, as were all 7 at attractive centres.", "barriers": "Missed. The cross-sections' own had a value for only 11, which missed by 0.02 eV on average, or as much as their size. Of the 16 classical barriers on the curves, 8 were under 0.1 eV, and the rest were 0.12 to 2.3 eV. So a high barrier or a small cross-section here doesn't show that the real capture is slow."}, "known_error": "A random sample, of 69 levels of 25 defects, was repeated in HSE06 in a cell about twice as large, at one k-point. In gaps over 2 eV the levels moved by 0.3% of the gap on average, the relaxation energies by 1.5% of their mean and the barriers by 5% of theirs. In narrower gaps those were 1.3%, 7% and 27%, the last mostly in a few cases. Cross-sections typically moved under twofold, but at worst by over 10⁵ (in Ge). By the later, fuller set of those repeats, about one in nine distances between the minima, and one in seven Huang–Rhys factors, moved by 10% or more. Searching 26 crossings in all coordinates changed their barriers by about 20% of their mean, and lowered 5 by over 0.1 eV. In a small cell, VASP's HSE06 repeated 172 sums of the two relaxation energies to 0.3% of their mean in the wider gaps, and to 0.5% in the narrower. In one more it ended in another electronic state, and was 55% higher. A barrier that rests on an extended curve is rough. Searching 61 defects again, with three times the random moves, found a lower state at 7 of their 183 stable charges (4%).", "definitions": "Q is the mass-weighted distance along the straight line from the higher charge's minimum (x = 0) to the lower's (x = 1). A charge's relaxation energy is its energy at the other's structure above its own minimum. Its phonon energy is from the cell's curvature along Q about that minimum, and its Huang–Rhys factor counts the phonons in its relaxation. A barrier on the curves is the least classical energy at which the two states meet, with the carrier at its band's edge. Tunnelling or a crossing off the line can make a real activation energy far lower, and a repulsive centre's field adds to it. Marcus's is (released − λ)²/4λ, for the mean relaxation energy λ, where the two are within twofold. A capture is inverted if it releases more than the final charge's relaxation energy. Light's energies are vertical ones, between the level and that band's edge. They're given where they lie in the gap and both charges keep the carrier on the defect, and don't show that it glows. A width is at half height, for a Gaussian. It takes one vibration along the line for all those in the cell, and so is narrower than they would give wherever soft and stiff ones both take part. A cross-section is for direct capture by many phonons alone, into one final structure, and is the coefficient over √(3kT/m), with the density-of-states mass. It leaves out capture through excited or hydrogen-like states, other vibrations, Auger capture and light, so a real one can be far larger. The carrier is taken to be in its band, though many oxides trap holes by themselves. A host's atom between the sites, with an empty site beside it, has sometimes just swung aside by about 1 Å, with its bonds whole. A small v is a vacancy.", "notes_with_values_in_HSE06_unless_they_name_another_method": ["In this host HSE06 traps a hole with no defect, about 0.24 eV from its band's edge. So a defect binds one only by as much as its level is deeper than that.", "Some of these results are doubtful; see the notes after them."], "band_gap_eV": {"HSE06": 4.21, "DD-r²SCAN": 5.54, "HISS": 5.39, "r²SCAN": 3.02}, "level_above_valence_band_eV": {"HSE06": 1.04, "DD-r²SCAN": 2.08, "HISS": 1.98, "r²SCAN": 0.29}, "distance_between_the_minima_u½Å": {"HSE06": 3.97, "DD-r²SCAN": 7.89, "HISS": 7.87, "r²SCAN": 5.51}, "longest_move_of_an_atom_Å": {"HSE06": 0.42, "DD-r²SCAN": 1.31, "HISS": 1.31, "r²SCAN": 0.82}, "part_of_each_relaxation_energy_from_ions_beyond_the_cell_eV": 0.3, "states": [{"charge": 2, "net_spin_μB": 1, "structure_in_HSE06": "One Ge lies on a 4-fold site of Ga, with 4 O at 1.76 to 1.79 Å. One O lies between the sites, with 1 O at 1.33 Å. Those two atoms are 2.54 Å apart.", "relaxation_is_a_rough_one_from_an_extended_curve_in": "r²SCAN", "relaxation_energy_eV": {"HSE06": 1.5, "DD-r²SCAN": 2.05, "HISS": 2.22, "r²SCAN": 1.15}, "phonon_energy_meV": {"HSE06": 26, "DD-r²SCAN": 56, "HISS": 57, "r²SCAN": 23}, "Huang_Rhys_factor": {"HSE06": 50.0, "DD-r²SCAN": 35.0, "HISS": 37.0, "r²SCAN": 40.0}}, {"charge": 1, "net_spin_μB": 0, "structure_in_HSE06": "One Ge lies on a 4-fold site of Ga, with 5 O at 1.77 to 2.04 Å. One O lies between the sites, with 1 O at 1.42 Å, 1 Ge at 2.04 Å and 1 Ga at 2.11 Å. Those two atoms are 2.04 Å apart.", "relaxation_energy_eV": {"HSE06": 1.82, "DD-r²SCAN": 1.54, "HISS": 1.56, "r²SCAN": 1.11}, "phonon_energy_meV": {"HSE06": 34, "DD-r²SCAN": 63, "HISS": 64, "r²SCAN": 34}, "Huang_Rhys_factor": {"HSE06": 49.0, "DD-r²SCAN": 23.0, "HISS": 23.0, "r²SCAN": 28.0}}], "electron_capture": {"reaction": "Ge_Ga–O_i(+2) + e⁻ → Ge_Ga–O_i(+1)", "centre": "attractive", "energy_released_eV": {"HSE06": 3.17, "DD-r²SCAN": 3.46, "HISS": 3.41, "r²SCAN": 2.73}, "barrier_on_the_curves_eV": {"DD-r²SCAN": "not found, as the level stops moving", "HISS": "not found, as the level stops moving", "r²SCAN": "not found, as the level stops moving"}, "Marcus's_barrier_eV": {"HSE06": 0.34, "DD-r²SCAN": 0.38, "HISS": 0.3, "r²SCAN": 0.56}, "emitted_light_eV": {"HSE06": 1.35, "DD-r²SCAN": 1.92, "HISS": 1.85, "r²SCAN": 1.62}, "its_width_at_0_K_eV": {"HSE06": 0.56}, "absorbed_light_that_frees_the_carrier_eV": {"DD-r²SCAN": 5.51}, "doubts_on_the_cross_section": "An attractive centre often captures much faster through its hydrogen-like states.", "direct_multiphonon_cross_section_at_300_K_cm²": {"HSE06": 1.4e-19}, "in_HSE06": {"coupling_eV_per_u½Å": 0.007, "coupling_taken_at": "Ge_Ga–O_i(+2)", "Sommerfeld_factor_at_300_K": 15.0, "coefficient_at_300_K_cm³_per_s": 3.1e-12, "cross_section_cm²": {"150 K": 1.8e-20, "450 K": 7.2e-19}, "its_activation_energy_near_300_K_eV": 0.1}}, "hole_capture": {"reaction": "Ge_Ga–O_i(+1) + h⁺ → Ge_Ga–O_i(+2)", "centre": "repulsive", "energy_released_eV": {"HSE06": 1.04, "DD-r²SCAN": 2.08, "HISS": 1.98, "r²SCAN": 0.29}, "barrier_rests_on_an_extended_curve_in": "HSE06, DD-r²SCAN, HISS and r²SCAN", "barrier_on_the_curves_eV": {"HSE06": 0.06, "DD-r²SCAN": 0.01, "HISS": 0.03}, "Marcus's_barrier_eV": {"HSE06": 0.06, "DD-r²SCAN": 0.01, "HISS": 0.0, "r²SCAN": 0.16}, "absorbed_light_that_frees_the_carrier_eV": {"HSE06": 2.85, "DD-r²SCAN": 3.62, "HISS": 3.54, "r²SCAN": 1.4}, "doubts_on_the_cross_section": "A point charge overstates the repulsion of so heavy or weakly screened a carrier.", "direct_multiphonon_cross_section_at_300_K_cm²": {"HSE06": 4.3e-21}, "in_HSE06": {"coupling_eV_per_u½Å": 0.0067, "coupling_taken_at": "Ge_Ga–O_i(+2)", "Sommerfeld_factor_at_300_K": 1.4e-05, "coefficient_at_300_K_cm³_per_s": 2.6e-14, "cross_section_cm²": {"150 K": 7.7e-23, "450 K": 2.9e-20}, "its_activation_energy_near_300_K_eV": 0.13}}, "agreement_between_methods": {"the_level_lies": {"in the gap's lower half": "HSE06, DD-r²SCAN, HISS and r²SCAN"}, "the_electron's_capture_is": {"inverted": "HSE06, DD-r²SCAN, HISS and r²SCAN"}, "the_hole's_capture_is": {"not inverted": "HSE06, HISS and r²SCAN", "inverted": "DD-r²SCAN"}, "range_of_λ_among_the_hybrids_as_percent_of_its_mean": 13}, "atoms_in_HSE06": {"orbital_that_takes_the_carrier": "By Löwdin's projections at x = 0.5 and one k-point, which can make like atoms differ, it has 53% on O1 (mostly p), 16% on O2 (mostly p), 10% on O7 (mostly p) and 8% on O3 (mostly p), and 1% on the half of the atoms that is furthest from the defect.", "bonds_and_near_distances_that_change_most_Å_from_+2_to_+1": ["Ge1–O1 2.536 → 2.045", "Ga2–O1 2.491 → 2.113", "O6–Ga4 2.206 → 2.065", "Ga3–O2 2.182 → 2.075", "O8–Ga5 2.128 → 2.021", "O2–O1 1.329 → 1.422"], "columns": "atom | place at x = 0, in Å from the defect's middle | move to x = 1, in Å | moments at x = 0 and 1, in μB | Bader charges likewise", "nearest_atoms": ["Ge1 | 0.89 0.78 0.47 | -0.15 -0.07 -0.06 | 0.00 0.00 | 2.52 2.54", "O1 | -0.89 -0.78 -0.47 | 0.29 0.04 0.29 | 0.60 0.00 | -0.28 -0.69", "O2 | -2.18 -0.74 -0.17 | 0.17 0.03 0.14 | 0.22 0.00 | -0.60 -0.76", "O3 | 0.56 0.82 -1.26 | 0.09 0.05 -0.09 | 0.06 0.00 | -1.29 -1.32", "O4 | 1.81 -0.69 0.76 | -0.03 -0.01 -0.01 | 0.00 0.00 | -1.32 -1.32", "O5 | 1.82 2.24 0.78 | -0.07 -0.07 -0.02 | 0.00 0.00 | -1.32 -1.33", "O6 | -0.43 0.78 1.68 | -0.01 0.08 0.10 | 0.00 0.00 | -1.33 -1.33", "O7 | 0.58 -2.31 -1.33 | 0.07 -0.05 -0.07 | 0.07 0.00 | -1.29 -1.33", "Ga1 | -2.61 -0.74 -2.17 | 0.12 0.01 0.21 | 0.00 0.00 | 1.99 1.98", "Ga2 | 0.86 -2.28 0.48 | -0.11 0.03 -0.05 | 0.00 0.00 | 2.00 2.02", "O8 | -0.49 -2.26 1.78 | 0.00 -0.06 0.08 | 0.00 0.00 | -1.33 -1.33", "Ga3 | -2.44 0.89 1.25 | 0.03 -0.02 -0.01 | 0.01 0.00 | 2.05 2.05", "Ga4 | -0.60 2.34 3.23 | 0.00 -0.01 -0.01 | 0.00 0.00 | 2.05 2.06", "Ga5 | -0.60 -3.81 3.23 | 0.00 0.01 0.00 | 0.00 0.00 | 2.05 2.05", "O9 | 2.71 -3.80 -2.15 | 0.03 -0.03 -0.04 | 0.00 0.00 | -1.33 -1.34"]}, "curves_in_HSE06": {"columns": "x | Q in u½Å | the cell's energy in eV above its own minimum, of Ge_Ga–O_i(+2) | of Ge_Ga–O_i(+1). Brackets mark a point that the curve leaves out, as one charge's electrons are changing their state there or before it, and a dash one that wasn't obtained.", "points": ["-1.50 | -5.98 | 2.581 | 6.334", "-1.08 | -4.28 | 1.382 | 4.848", "-0.69 | -2.73 | 0.587 | 3.557", "-0.33 | -1.29 | 0.135 | 2.423", "0.00 | 0.00 | 0.000 | 1.519", "0.25 | 0.99 | 0.083 | 0.925", "0.50 | 1.99 | 0.330 | 0.447", "0.75 | 2.98 | 0.726 | 0.122", "1.00 | 3.97 | (1.204) | 0.000", "1.27 | 5.06 | (1.567) | 0.179", "1.49 | 5.93 | – | 0.631", "1.71 | 6.80 | – | 1.433", "1.92 | 7.65 | – | 2.634"]}, "host_crystal": {"primitive_cell_Å": ["0.0000 3.0398 0.0000", "-1.3888 0.0000 5.6410", "6.1283 -1.5199 0.0022"], "supercell_matrix": [[-2, -2, -1], [-4, 1, 0], [1, -1, -2]], "nearest_image_Å": 12.6, "means_over_directions_in_r²SCAN": {"optical_permittivity": 3.78, "static_permittivity": 11.0, "mean_longitudinal_optical_phonon_meV": 80}, "masses_of_one_band_and_valley_in_HSE06": {"electron": {"density_of_states": 0.27, "harmonic_mean": 0.27}, "hole": {"density_of_states": 3.7, "harmonic_mean": 3.6}}}, "notes_on_the_results": {"notes_with_values_in_HSE06_unless_they_name_another_method": ["This Ge_Ga–O_i(+1) lies 0.16 eV above the lowest that was found at that charge, which lies on site 2 of Ga's 2 kinds (6 O at a mean 2.00 Å in the crystal). The level between the two charges' lowest states, which needs a change of site, is at 0.88 eV from the valence band's edge.", "In the search for starts this pair at +2 lay above its separated parts at every Fermi level, so there it isn't bound, and would last only while they can't move.", "In HSE06 and DD-r²SCAN the carrier changes its orbital on the defect between the minima. The curves keep to one orbital, so barriers beyond that change are less sure.", "In DD-r²SCAN, HISS and r²SCAN an atom ended over 0.25 Å from its start, so the values are for another structure than HSE06's.", "In DD-r²SCAN, HISS and r²SCAN the level stops moving along the line before it reaches the conduction band. An excited state, which an extended curve may follow, or other motions could still take it there, so this doesn't show that electrons are captured slowly.", "In DD-r²SCAN and HISS a curve has a hump between the minima, so the straight line is a poor path, and its barriers, phonon energies and cross-sections may be far off.", "In HISS the curves leave out one or more points at or between the minima, from where the energy or slope breaks from their trend, so barriers beyond that are less sure.", "In r²SCAN an atom moves by over 0.6 Å, so one straight vibration describes the change only roughly."]}, "run_times": ["HSE06 relaxation and search for lower electronic states in our DFT code, 4 runs (171 atoms): 21 to 45 s each on one H100.", "HSE06 in our DFT code: both charges' relaxations, the points of both curves, and the searches for lower electronic states (171 atoms): 235 s on one H100.", "HSE06 relaxation of the perfect supercell, and band edges in the primitive cell, in our DFT code (170 atoms): 19 s on one H200.", "HSE06 electron–phonon couplings with the band edges in our DFT code (171 atoms): 187 s on one H100.", "DD-r²SCAN in our DFT code: both charges' relaxations, the points of both curves, and the searches for lower electronic states (171 atoms): 418 s on one H100.", "DD-r²SCAN relaxation of the perfect supercell, and band edges in the primitive cell, in our DFT code (170 atoms): 17 s on one H200.", "HISS in our DFT code: both charges' relaxations, the points of both curves, and the searches for lower electronic states (171 atoms): 497 s on one H100.", "HISS relaxation of the perfect supercell, and band edges in the primitive cell, in our DFT code (170 atoms): 51 s on one H200.", "r²SCAN in our DFT code: both charges' relaxations, the points of both curves, and the searches for lower electronic states (171 atoms): 1,099 s on 32 vCPUs (Intel Xeon 6975P-C).", "r²SCAN relaxation of the perfect supercell, and band edges in the primitive cell, in our DFT code (170 atoms): 20 s on 32 vCPUs (AMD EPYC)."]}